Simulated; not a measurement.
{"formula": "YSc4Ru5", "space_group": "P4/mmm", "property": "orbital make-up of the electronic states", "method": {"name": "r²SCAN, with Löwdin's projections of the states", "program": "our DFT code", "known_error": "In our tests on 61 crystals, our DFT code and VASP agreed within 0.05 eV on a centre and 1 point on a share nine times in ten, but another choice of orbitals often changes a share by 10 to 60% of itself, and typically moves a centre by 0.1 eV, or by 0.3 for an early metal's d and 0.7 for a metal's p."}, "notes": ["Our DFT code projects the states on free atoms' orbitals, made orthogonal by Löwdin's method, and our own script averages over energy, so counts and shares are approximate.", "A shell's centre is the mean energy of the middle 80% of its filled states, over all its element's atoms, and its marks are the means around their 10% and 90% points. Its count includes its share of the bonds, so a formally empty shell has one too.", "Energies are from the Fermi level, and states are counted down to −12 eV, or −17 for Y 4d and Sc 3d. A shell may have gaps between its marks, so its centre is a mean and needn't be a level. Weight in a distant band can pull a mark far out, and the centre too.", "Densities of states are of both spins, and are converged to about 5%, except beside narrow peaks and in dips. Those at the Fermi level are averaged over about 0.1 eV, so beside a steep edge they take in its tail.", "The rest of the states lies in shells that aren't named, such as most elements' outer s, or in no orbital, as between the atoms. Most metals' empty p shells aren't projected on, so their neighbours' counts and shares take in part of that weight.", "The d shells of Y and Sc are wide enough to take in part of the neighbours' states, so their weight in the filled states and at the Fermi level can be too high."], "structure": {"cell": {"a": 3.23, "c": 16.203}, "sites": [["Y", "1a", 0, 0, 0], ["Sc", "2g", 0, 0, 0.2064], ["Sc", "2g", 0, 0, 0.4022], ["Ru", "1d", 0.5, 0.5, 0.5], ["Ru", "2h", 0.5, 0.5, 0.11], ["Ru", "2h", 0.5, 0.5, 0.3044]], "relaxed_in": "r²SCAN", "starting_structure": "a calculated one from the Alexandria database"}, "values": {"filled_shells": {"Y 4d": {"electrons_per_atom": 2.1, "centre_eV": -1.97, "lower_mark_eV": -3.3, "upper_mark_eV": -0.5}, "Sc 3d": {"electrons_per_atom": 1.8, "centre_eV": -1.76, "lower_mark_eV": -3.1, "upper_mark_eV": -0.4}, "Ru 4d": {"electrons_per_atom": 7.6, "centre_eV": -1.59, "lower_mark_eV": -2.9, "upper_mark_eV": -0.4}}, "states_at_the_fermi_level_per_eV_per_atom": 0.78, "mean_states_per_eV_per_atom_in_ranges_from_the_fermi_level": {"−1.5 to 0 eV": 1.56, "−0.3 to 0 eV": 1.17, "0 to 0.3 eV": 0.59, "0 to 1.5 eV": 0.33}, "shares_at_the_fermi_level_percent": {"Ru 4d": 56, "Sc 3d": 20, "Y 4d": 6, "the rest": 18}, "states_at_the_fermi_level_per_eV_per_atom_of_its_element": {"Y 4d": 0.44, "Sc 3d": 0.4, "Ru 4d": 0.87}}, "ground_state": {"method": "r²SCAN", "program": "our DFT code", "energy_above_hull_meV_per_atom": 23, "magnetic_order": "none"}, "notes_on_the_results": {"notes": ["Within 1.5 eV of the Fermi level the density of states, per eV and atom and averaged over about 0.1 eV, is highest (1.97) at −0.80 eV. Within 1.5 eV of the Fermi level it is lowest (0.15) at +1.30 eV."]}, "run_times": {"this_property": ["Our DFT code, r²SCAN single point with density of states (10 atoms, 363 k-points, 1,600-point k-mesh for the density of states): 17 s on 16 vCPUs (AMD EPYC)."]}}